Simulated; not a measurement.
{"material": "amorphous In₇₁Ga₂₃Sn₆ oxide", "family": "amorphous oxide semiconductors", "design": {"base": "In", "second": "Sn", "second_percent": 6, "third": "Ga", "third_percent": 23, "fourth": null, "fourth_percent": 0}, "nominal_atomic_percent": {"Ga": 9.09, "In": 28.06, "O": 60.47, "Sn": 2.37}, "method": "One cell of this glass, which learned potentials quenched from the melt and DFT then relaxed. One cell's values scatter about the glass's. Springs kept the hot anions from pairing. So fast a quench leaves more disorder than a real glass has, and the composition may really crystallise or unmix. VASP then calculated the cells in r²SCAN+rVV10 at one k-point, without spin. A cell counts as relaxed if no force is over 0.15 eV/Å. A learned potential proposes how the ions follow a strain or a field, and directions in which it slides are pinned. That can leave one cell's modulus a fifth too high. The moduli are Voigt's averages, an upper bound. Neighbours are counted within 1.32 times the cation's usual distance to its three nearest anions, and their means are over the cations. The mean bond length averages each kind of bond's median. The formation energy is from the elements' crystals and molecules, whose runs had their own cutoff and k-meshes, with no correction. The electrons' responses are plain r²SCAN's. ε∞ is from our DFT code, by perturbation theory on a 3×3×3 mesh, with the cells as VASP had relaxed them. The ions' part of κ is VASP's, with Born charges from a finite field at one k-point. The spectrum is VASP's, of independent electrons on a 3×3×3 mesh, with the empty bands raised by HSE06's shift. Tauc's line is fitted where α is 30,000 to 200,000 per cm, and no gap is given where it ends well below the cells' lowest transitions. The index is at 633 nm, from our DFT code's ε∞, with that spectrum's dispersion.", "check_against_measurements": {"summary": "Against measurements on dense films and bulk glasses of oxides and oxynitrides, this method's mean error, and its root-mean-square error in a change, were: density 1% low and 5% (45 cases); Young's modulus 18% low and 21% (29 cases); index 1% high and 3% (34 cases); dielectric constant κ 3% low and 37% (76 cases); Tauc gap 13% low and 23% (31 cases, and 1 with no value). Over amorphous materials of all sorts, they were 1% high and 2% for 50 bond lengths, and 1% high and 13% for 53 coordination numbers. No formation energy or thermal conductivity was compared. Those cases had ε∞ from VASP's finite field at one k-point, so the index and κ with our DFT code's ε∞ haven't been compared with measurements.", "properties": {"density": {"bar": "met", "least_change_taken_as_resolved": "12%"}, "Young's modulus": {"bar": "missed, with an error in a change of 21% (23% among films), against a bar of 11% and 64% for predicting no change", "least_change_taken_as_resolved": "26%"}, "refractive index": {"bar": "missed, with an error in a change of 4.1% among films, against a bar of 3.5% and 19% for predicting no change", "least_change_taken_as_resolved": "7%"}, "dielectric constant κ": {"bar": "missed, with an error in a change of 37% (45% among films), against a bar of 15% and 90% for predicting no change", "least_change_taken_as_resolved": "57%"}, "mean bond length": {"bar": "missed, with an error in a change of 2.7% among films, against a bar of 2% and 22% for predicting no change", "least_change_taken_as_resolved": "4%"}, "mean coordination number": {"bar": "missed, with an error in a change of 13% (15% among films), against a bar of 10% and 69% for predicting no change", "least_change_taken_as_resolved": "17%"}}}, "atoms_in_the_cell": {"Ga": 9, "In": 27, "O": 60, "Sn": 3}, "density_g_per_cm3": 6.431, "youngs_modulus_gpa": 112.363, "mean_coordination": 5.282, "mean_bond_length_angstrom": 2.092, "formation_energy_ev_per_atom": -1.821, "static_dielectric_constant": 14.442, "refractive_index": 2.135, "bulk_modulus_gpa": 119.223, "shear_modulus_gpa": 41.835, "electronic_dielectric_constant": 4.28, "hse06_gap_between_levels_at_gamma_ev": 2.145, "failures": [], "structure_from_the_learned_potential": {"cubic_cell_side_angstrom": 10.941, "positions_angstrom": {"Ga": [[1.581, 3.287, 0.621], [6.785, 5.843, 1.526], [6.103, 7.743, 4.038], [3.087, 9.525, 9.551], [6.847, 10.755, 3.362], [10.919, 5.207, 3.109], [8.356, 0.695, 0.752], [1.161, 10.038, 6.949], [4.431, 7.58, 0.538]], "In": [[0.409, 7.885, 5.116], [2.097, 6.25, 10.195], [7.72, 3.802, 10.543], [1.873, 4.771, 6.546], [4.546, 3.344, 1.176], [1.427, 1.595, 8.919], [8.573, 8.927, 6.003], [0.116, 9.958, 10.603], [7.723, 3.118, 3.11], [3.582, 10.066, 4.36], [6.784, 6.49, 8.263], [3.281, 6.21, 3.47], [10.099, 4.205, 8.6], [4.273, 4.076, 8.689], [8.833, 0.604, 8.308], [5.501, 1.322, 9.624], [7.415, 2.932, 6.938], [9.69, 6.527, 10.84], [3.026, 7.486, 7.022], [10.246, 0.337, 3.104], [2.17, 2.738, 3.671], [8.995, 8.166, 2.47], [1.301, 8.167, 2.023], [10.411, 2.833, 5.621], [6.959, 9.139, 0.028], [3.743, 0.065, 1.41], [8.409, 5.72, 5.307]], "O": [[10.652, 9.267, 3.104], [5.087, 0.015, 3.182], [7.568, 10.233, 7.244], [1.978, 8.968, 8.203], [8.236, 1.061, 3.595], [5.111, 7.718, 7.081], [9.295, 4.396, 3.829], [10.163, 0.351, 0.983], [10.516, 9.583, 6.134], [3.529, 7.762, 9.875], [8.115, 7.12, 6.838], [3.526, 2.079, 8.768], [3.735, 3.439, 6.482], [9.103, 4.295, 6.641], [0.36, 1.648, 4.142], [2.759, 2.138, 1.666], [1.022, 6.674, 6.686], [1.96, 0.718, 7.121], [2.405, 9.9, 2.545], [4.629, 10.464, 6.257], [8.988, 1.554, 6.447], [3.884, 4.195, 3.555], [2.919, 5.581, 8.3], [5.844, 1.686, 7.574], [0.446, 2.698, 10.297], [8.401, 5.475, 9.302], [5.701, 3.498, 10.122], [6.62, 3.306, 4.983], [7.121, 9.245, 4.481], [4.352, 8.018, 3.767], [0.924, 4.196, 4.769], [5.176, 1.36, 0.692], [6.692, 8.372, 9.103], [6.159, 4.229, 2.152], [0.217, 5.492, 9.858], [8.07, 2.419, 1.139], [7.548, 0.215, 10.066], [8.535, 2.691, 8.93], [6.384, 6.028, 4.691], [3.032, 4.311, 10.853], [4.657, 10.388, 9.047], [10.754, 10.921, 8.792], [7.033, 7.432, 2.42], [8.972, 8.451, 0.251], [8.403, 5.198, 0.999], [0.814, 8.061, 10.926], [2.167, 9.05, 5.569], [1.026, 4.064, 2.159], [2.982, 6.831, 1.438], [1.274, 6.696, 3.63], [10.405, 6.633, 1.935], [5.965, 4.722, 7.38], [0.656, 3.246, 7.471], [4.99, 9.293, 0.752], [3.247, 1.291, 4.766], [3.538, 5.912, 5.574], [2.184, 10.772, 10.552], [7.696, 10.184, 1.779], [9.354, 7.42, 4.509], [5.757, 6.404, 0.134]], "Sn": [[5.762, 9.501, 7.639], [3.889, 1.387, 6.693], [5.067, 4.561, 5.341]]}}, "structure_relaxed_by_dft": {"cubic_cell_side_angstrom": 10.921, "positions_angstrom": {"Ga": [[1.554, 3.285, 0.608], [6.768, 5.827, 1.516], [6.087, 7.736, 4.01], [3.067, 9.506, 9.543], [6.836, 10.755, 3.362], [10.895, 5.208, 3.113], [8.37, 0.714, 0.756], [1.133, 10.021, 6.951], [4.448, 7.563, 0.523]], "In": [[0.403, 7.878, 5.09], [2.103, 6.237, 10.183], [7.705, 3.807, 10.526], [1.87, 4.753, 6.536], [4.527, 3.343, 1.185], [1.437, 1.566, 8.933], [8.541, 8.906, 5.996], [0.066, 9.892, 10.567], [7.72, 3.119, 3.111], [3.572, 10.049, 4.357], [6.759, 6.475, 8.291], [3.278, 6.19, 3.456], [10.109, 4.166, 8.607], [4.26, 4.073, 8.683], [8.814, 0.607, 8.29], [5.503, 1.325, 9.617], [7.402, 2.945, 6.942], [9.678, 6.521, 10.808], [3.01, 7.47, 7.01], [10.248, 0.329, 3.098], [2.16, 2.728, 3.657], [8.978, 8.159, 2.462], [1.313, 8.148, 2.013], [10.39, 2.834, 5.609], [6.963, 9.154, 0.04], [3.722, 0.078, 1.4], [8.386, 5.708, 5.318]], "O": [[10.645, 9.241, 3.099], [5.072, 0.03, 3.172], [7.551, 10.202, 7.253], [1.947, 8.932, 8.202], [8.24, 1.074, 3.596], [5.096, 7.689, 7.073], [9.279, 4.389, 3.834], [10.178, 0.353, 0.981], [10.476, 9.575, 6.108], [3.543, 7.743, 9.838], [8.054, 7.11, 6.833], [3.521, 2.079, 8.772], [3.731, 3.428, 6.468], [9.104, 4.293, 6.647], [0.368, 1.639, 4.147], [2.731, 2.122, 1.647], [1.003, 6.654, 6.658], [1.97, 0.708, 7.126], [2.395, 9.884, 2.537], [4.628, 10.438, 6.245], [8.965, 1.555, 6.436], [3.877, 4.168, 3.533], [2.912, 5.576, 8.284], [5.834, 1.687, 7.559], [0.405, 2.708, 10.254], [8.401, 5.469, 9.286], [5.691, 3.494, 10.11], [6.616, 3.299, 4.977], [7.113, 9.232, 4.463], [4.331, 8.01, 3.756], [0.926, 4.194, 4.755], [5.177, 1.366, 0.707], [6.654, 8.356, 9.124], [6.146, 4.218, 2.162], [0.228, 5.481, 9.843], [8.082, 2.439, 1.146], [7.539, 0.224, 10.057], [8.516, 2.682, 8.924], [6.374, 6.01, 4.647], [3.02, 4.299, 10.825], [4.631, 10.386, 9.026], [10.733, 10.876, 8.754], [7.004, 7.448, 2.364], [9.008, 8.478, 0.21], [8.401, 5.203, 1.004], [0.857, 8.033, 10.893], [2.157, 9.034, 5.565], [1.003, 4.052, 2.151], [2.995, 6.807, 1.427], [1.279, 6.682, 3.618], [10.387, 6.636, 1.921], [5.956, 4.715, 7.367], [0.672, 3.215, 7.455], [4.984, 9.287, 0.754], [3.239, 1.291, 4.761], [3.537, 5.9, 5.556], [2.147, 10.768, 10.53], [7.714, 10.166, 1.79], [9.321, 7.4, 4.497], [5.739, 6.34, 0.093]], "Sn": [[5.742, 9.471, 7.637], [3.884, 1.376, 6.689], [5.059, 4.547, 5.326]]}}, "run_times": ["r²SCAN response to a field in our DFT code, 4 runs (96 to 104 atoms): 27 to 41 s each on one H100."]}